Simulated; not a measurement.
{"material": "amorphous Si₅₅H₃₇N₈ at 2.264 g/cm³", "nominal_atomic_percent": {"H": 37.0, "N": 8.0, "Si": 55.0}, "how_its_cells_were_made": "Learned potentials (NEPs) cooled 6 melts of about 137 atoms (starting temperature 2000 to 3000 K) at 4.7 to 25 K/ps, at the stated density. Of several coolings of each, the amorphous one of lowest energy was annealed by the learned potential PET-MAD. The amorphous ones were 6 from NEP89. VASP, in r²SCAN+rVV10 without spin, then relaxed each glass's atoms at 0 K. Springs hindered gas molecules from forming while it was hot. The density is an input. So fast a quench leaves far more dangling bonds than a real film has, and the composition may really crystallise or unmix.", "cell": "Number 2 of 6. One cell's values scatter about the glass's.", "atoms_in_the_cell": {"H": 51, "N": 11, "Si": 75}, "structure": {"method": "A learned potential's quench, last relaxed in r²SCAN+rVV10 by our DFT code.", "cubic_cell_side_angstrom": 11.925, "positions_angstrom": {"H": [[5.37, 5.44, 8.68], [7.72, 10.9, 4.93], [4.55, 8.96, 4.39], [7.97, 9.45, 6.47], [11.17, 3.45, 10.73], [9.92, 11.0, 3.56], [6.91, 2.79, 8.07], [5.15, 3.3, 8.67], [5.94, 9.29, 5.77], [9.54, 1.11, 8.15], [5.98, 11.0, 1.5], [4.69, 1.09, 5.36], [7.05, 2.15, 3.97], [10.25, 0.23, 5.81], [4.56, 7.33, 5.92], [8.17, 0.94, 5.11], [5.71, 11.42, 3.86], [0.93, 10.87, 9.24], [2.21, 5.66, 11.82], [9.97, 1.8, 0.34], [3.22, 10.07, 3.87], [6.48, 10.24, 7.83], [11.58, 4.23, 3.67], [7.97, 8.98, 1.43], [3.15, 6.36, 7.52], [5.31, 11.83, 6.53], [2.26, 8.79, 2.31], [6.47, 6.93, 4.83], [9.36, 11.21, 7.81], [10.29, 6.26, 1.87], [9.81, 8.82, 11.8], [9.88, 9.04, 2.45], [1.2, 1.26, 2.06], [0.08, 5.68, 10.9], [9.03, 9.36, 4.75], [6.3, 2.35, 5.75], [10.19, 7.33, 10.65], [7.54, 0.4, 7.32], [6.6, 0.65, 0.47], [0.98, 10.12, 3.56], [2.0, 7.47, 11.9], [3.9, 5.44, 5.01], [0.45, 0.26, 4.04], [6.01, 9.36, 9.98], [7.75, 7.73, 3.42], [11.5, 11.8, 7.16], [11.9, 8.24, 2.79], [3.16, 11.19, 5.43], [4.73, 7.27, 8.85], [10.15, 6.12, 7.6], [11.61, 1.63, 6.2]], "N": [[7.94, 10.47, 11.33], [7.88, 0.19, 2.51], [0.46, 9.18, 0.49], [10.29, 11.06, 1.02], [10.45, 10.8, 10.2], [0.76, 11.82, 11.66], [8.46, 9.08, 8.97], [6.49, 4.9, 6.44], [6.61, 7.5, 7.51], [11.82, 1.3, 9.46], [7.58, 7.65, 11.15]], "Si": [[2.19, 7.52, 7.53], [1.3, 3.91, 1.22], [9.58, 1.4, 5.22], [7.06, 3.24, 6.65], [6.09, 7.0, 11.75], [8.89, 4.8, 4.31], [6.34, 4.84, 0.66], [0.2, 9.58, 4.72], [5.69, 2.71, 10.04], [7.37, 0.19, 11.21], [6.25, 11.69, 7.67], [0.96, 2.36, 6.34], [5.36, 8.48, 6.85], [10.34, 1.93, 3.07], [8.85, 3.56, 2.33], [9.68, 5.28, 0.9], [0.37, 3.03, 3.07], [0.1, 10.83, 0.96], [0.91, 4.69, 6.21], [4.34, 7.32, 10.26], [10.28, 6.6, 4.43], [8.37, 5.08, 9.31], [1.52, 1.95, 9.56], [1.71, 5.92, 2.27], [1.04, 8.12, 1.77], [3.31, 11.21, 2.94], [3.74, 7.74, 4.55], [9.81, 10.14, 8.72], [11.56, 4.51, 11.7], [9.61, 10.25, 11.63], [10.03, 7.26, 6.65], [10.09, 8.8, 3.89], [1.11, 11.84, 2.75], [7.21, 1.84, 2.51], [7.1, 8.8, 2.61], [1.56, 7.78, 5.32], [10.25, 1.94, 9.16], [5.12, 8.17, 1.56], [3.09, 5.43, 10.65], [8.14, 8.33, 7.43], [2.16, 4.12, 9.04], [0.53, 7.41, 9.13], [8.94, 6.58, 10.96], [3.28, 9.39, 10.16], [0.26, 5.24, 8.34], [10.17, 4.07, 8.25], [4.47, 3.87, 11.54], [0.56, 5.92, 4.33], [9.6, 11.85, 2.38], [1.34, 8.51, 11.05], [7.57, 3.62, 10.97], [11.38, 8.85, 7.7], [2.25, 0.82, 11.45], [6.75, 5.47, 4.82], [3.08, 4.34, 5.59], [7.43, 9.15, 10.34], [3.14, 2.53, 0.89], [0.01, 11.65, 10.11], [9.01, 1.83, 11.12], [4.63, 10.45, 1.19], [0.42, 10.68, 6.69], [5.54, 4.7, 2.9], [9.31, 3.46, 6.17], [4.92, 2.45, 2.46], [5.62, 0.46, 9.77], [6.58, 5.8, 7.9], [4.02, 11.32, 11.06], [2.66, 1.45, 7.65], [3.97, 1.19, 4.07], [3.89, 3.42, 7.53], [2.66, 11.22, 6.82], [2.18, 2.59, 4.41], [7.09, 10.94, 3.59], [3.5, 9.39, 7.89], [3.97, 6.43, 2.64]]}}, "density": {"method": "It's an input.", "g_per_cm3": 2.26}, "pressure": {"method": "The static pressure at that density, in r²SCAN+rVV10 by our DFT code.", "known_error": "It was within 1.5 GPa of VASP's in 19 films. It depends on the quench, and isn't a prediction of a deposited film's stress.", "gpa": 7.3}, "thermal_conductivity": {"method": "Calculated by the harmonic theory of Allen and Feldman, in r²SCAN+rVV10 without spin, by our plane-wave PAW DFT code. That relaxed the cell's atoms again at its volume, to 0.003 eV/Å, and found its force constants by perturbation theory, at 500 eV and the k-point (¼, ¼, ¼). They were interpolated to 4×4×4 wavevectors. The long-ranged forces of the Born charges are left out in this cell, where the filled and empty levels at that k-point, which may be a defect's, lie within 0.5 eV, and the levels there are smeared by 0.05 eV. A mode's diffusivity sums its couplings to the others by the heat flux, and we gave that sum's delta function a Gaussian's standard deviation of 1.2 meV, which is four spacings of the lower half of the modes. The modes have Bose–Einstein statistics, and the structure is frozen at every temperature. Anharmonicity, the long free paths of sound waves, any electrons' heat and a film's interfaces are left out.", "known_error": "It failed its check, and can read far too low. For 17 films of silicon nitride, silicon and carbon at room temperature, it gave a median 0.7 of the measured value, and 0.4 to 1.0 for eight in ten. It told them apart no better than one constant does. Hydrogenated silicon came out at a third of the measured value, and a bulk diamond-like carbon at under a tenth. Three carbon films read 0.8 to 1.5 at room temperature, and 0.4 to 0.9 at 100 K.", "cautions": ["Some of these results are doubtful; see the notes after them."], "at_300_k_w_per_m_k": 0.606, "along_x_y_and_z_at_300_k_w_per_m_k": [0.636, 0.655, 0.527], "by_temperature_w_per_m_k": {"100 K": 0.346, "150 K": 0.455, "200 K": 0.526, "250 K": 0.573, "300 K": 0.606, "400 K": 0.646, "500 K": 0.667, "600 K": 0.681}, "notes_on_the_results": {"cautions": ["In this cell, halving or doubling the Gaussian changes the value at 100 K by 10%."]}}, "run_times": ["r²SCAN+rVV10 relaxation, perturbation theory and Allen–Feldman sums in our DFT code (137 atoms): 1,565 s on 16 vCPUs (AMD EPYC)."]}